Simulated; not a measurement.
{"formula": "Ca3GeS4", "space_group": "Pmm2", "property": "Pockels effect", "method": {"name": "r²SCAN perturbation theory for χ⁽²⁾, the Raman tensors, the Born charges and the vibrations at Γ, in a clamped cell at 0 K and at low optical frequency", "program": "The DFT code, with our own scripts for combining those by Veithen, Gonze and Ghosez's formula", "known_error": "In our tests on three crystals whose gaps in r²SCAN are under 1.5 eV, CdSe's r was 0.9 times the measured one, GaAs's 1.4 times, and CuCl's had the wrong sign."}, "notes": ["r is in Voigt's notation, with x, y and z along a, b and c. Symmetry gives the entries that aren't listed, and all change sign in the inverted crystal.", "Each largest value is over all polarisations of the light and directions of the field. The field's sense, which isn't given, is the one that makes r positive, and its parts' signs follow that.", "A field E changes the refractive index n by −n³rE/2.", "A direction in square brackets is a lattice vector's.", "The remaining notes are on the crystal's structure and ground state.", "The gap in r²SCAN is typically 20 to 30% too narrow, by our tests."], "structure": {"cell": {"a": 3.962, "b": 11.329, "c": 4.04}, "sites": [["Ca", "1a", 0, 0, 0], ["Ca", "2h", 0.5, 0.2525, 0.4954], ["Ge", "1b", 0, 0.5, 0.0275], ["S", "1c", 0.5, 0, 0.4998], ["S", "1d", 0.5, 0.5, 0.415], ["S", "2g", 0, 0.2529, 0.9978]], "relaxed_in": "r²SCAN", "starting_structure": "a calculated one from the Open Quantum Materials Database"}, "values": {"largest_r_pm_per_V": 148, "largest_n3r_pm_per_V": 2831, "largest_n3r_over_the_permittivity_along_the_field_pm_per_V": 55.9, "of_the_largest_r": {"light_polarised": "along [101]", "field": "at θ = 86° from z and φ = 0° from x", "electrons_part_pm_per_V": 12.1, "ions_part_pm_per_V": 136.0, "clamped_permittivity_along_the_field": 79.3, "vibrations_that_give_most": [{"frequency_cm-1": 61, "part_pm_per_V": 127.0, "kinetic_energy": "55% on Ge and 43% on S"}]}, "of_the_largest_n3r_over_the_permittivity": {"light_polarised": "at θ = 49° from z and φ = 0° from x", "field": "at θ = 22° from z and φ = 0° from x", "refractive_index": 2.682, "r_pm_per_V": 62.6, "electrons_part_pm_per_V": 11.0, "ions_part_pm_per_V": 51.6, "clamped_permittivity_along_the_field": 21.6, "vibrations_that_give_most": [{"frequency_cm-1": 61, "part_pm_per_V": 46.4, "kinetic_energy": "55% on Ge and 43% on S"}]}, "r_pm_per_V": {"r51": 148, "r33": 9.52, "r13": 9.44, "r42": 3.63, "r23": 0.59}, "electrons_parts_pm_per_V": {"r51": 11.7, "r33": 3.62, "r13": 9.85, "r42": 0.51, "r23": 0.56}, "ions_parts_pm_per_V": {"r51": 136.0, "r33": 5.9, "r13": -0.41, "r42": 3.12, "r23": 0.03}, "refractive_indices_for_light_polarised": {"along a": 2.788, "along b": 2.437, "along c": 2.557}}, "ground_state": {"method": "r²SCAN", "program": "dft", "energy_above_hull_meV_per_atom": 61, "magnetic_order": "none"}, "notes_on_the_results": {"notes": ["The electrons' response keeps r²SCAN's own gap, which is about 1.4 eV on its k-mesh, though a mesh can miss the band edges. The cell is clamped, as above its acoustic resonances, so the part that a piezoelectric strain adds is left out.", "The product n³r is largest for about the same light and field as r."]}, "run_times": {"this_property": ["r²SCAN DFPT Raman tensors and χ⁽²⁾ with their ground state (8 atoms, 72 k-points, 1,440-point k-mesh for the density and further k-points of its own for the field's response): 8.8 min on 16 vCPUs (Intel Xeon).", "r²SCAN DFPT Γ-point phonons, permittivity and Born charges with their ground state (8 atoms, 120 k-points, 360-point k-mesh for the density and further k-points of its own for the field's response): 68 s on 16 vCPUs (Intel Xeon).", "r²SCAN DFPT Γ-point phonons with their ground state (8 atoms, 486 k-points): 54 s on 16 vCPUs (Intel Xeon).", "Together these used 2.9 vCPU-hours."]}}